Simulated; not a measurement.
{"formula": "Ag2SnTe3", "space_group": "Cmc2_1", "property": "surface energy and band edges", "of": {"face": "(1 1 0)", "termination": "half a plane of Ag2Te2, with AgSnTe2 at 2.25 Å beneath it as cut"}, "method": {"name": "r²SCAN+rVV10 on a slab", "program": "dft"}, "notes": ["The cut leaves half of one plane on each side, and a face that ends in a whole plane can have very different values.", "The cut breaks 10.3 Ag–Te (2.77 to 2.78 Å) bonds per nm², for the two new faces together.", "The slab is bare and stoichiometric. A learned potential (PET-OMat) chose its cut and starting positions, from which r²SCAN+rVV10 relaxed it, with its middle held.", "The values leave out spin–orbit coupling.", "The remaining notes are on the crystal's structure and ground state.", "The ground state's two gaps alone don't show whether spin–orbit coupling has inverted the bands.", "r²SCAN+rVV10 puts Cu's and Ag's filled d levels too high, so such a compound's gap is typically 0.6 to 1.1 eV too narrow, and can close.", "With spin–orbit coupling a gap in r²SCAN+rVV10 is usually too narrow, unless the bands are inverted, so it needn't be nearer the real one than the gap without."], "caution": "Some of these results are doubtful; see the notes after them.", "values": {"surface_energy_J_per_m2": null, "ionisation_energy_eV": null, "electron_affinity_eV": null}, "structure": {"cell": {"a": 13.549, "b": 7.816, "c": 7.472}, "sites": [["Ag", "8b", 0.1654, 0.1611, 0], ["Sn", "4a", 0, 0.3297, 0.4764], ["Te", "4a", 0, 0.3265, 0.8597], ["Te", "8b", 0.1693, 0.17, 0.369]], "relaxed_in": "r²SCAN+rVV10", "starting_structure": "a calculated one from the Open Quantum Materials Database", "slab": {"atoms": 36, "thickness_A": 20.3, "surface_cell": {"a": 7.47, "b": 7.82, "gamma": 90.0}}}, "ground_state": {"method": "r²SCAN+rVV10", "program": "dft", "energy_above_hull_meV_per_atom": 48, "magnetic_order": "none"}, "notes_on_the_results": {"notes": ["More than 3.5 Å below the face, neighbouring atoms move 0.6 Å against each other as the slab relaxes, so it may no longer be a piece of this crystal. So its figures are unreliable, and none is given as a value.", "The remaining notes are on the crystal's structure and ground state.", "Another structure of this formula, one built by analogy in space group Cc, lies 9 meV per atom below the crystal."], "on_the_method": {"known_error": "None applies, since it gives no value."}}, "run_times": {"this_property": ["The learned potential PET-OMat, first guess at the structure, which DFT may not use (12 atoms): 13 s on 4 vCPUs (AMD EPYC).", "The learned potential PET-OMat, screening and relaxations of candidate slabs, 4 runs (at most 128 atoms): from 49 s (1 face) to 7.2 min (12 faces) on 16 vCPUs (AMD EPYC), summing to 11 min.", "r²SCAN+rVV10 relaxation in a fixed cell, 8 runs (cell with vacuum): from 31 s (24 atoms, 9 k-points, 9 steps) to 2.1 min (36 atoms, 20 k-points, 5 steps) on 16 vCPUs (AMD EPYC), summing to 8.1 min.", "r²SCAN+rVV10 single point, 16 runs: from 15 s (24 atoms, 9 k-points, cell with vacuum) to 2.9 min (48 atoms, 35 k-points, cell with vacuum) on 16 vCPUs, summing to 17 min.", "r²SCAN+rVV10 single point, 5 runs: from 22 s (12 atoms, 80 k-points) to 41 s (12 atoms, 84 k-points) on 4 vCPUs (AMD EPYC), summing to 2.4 min.", "r²SCAN+rVV10 single point with band energies, 3 runs (36 atoms, 16 k-points, bands at 16 k-points, cell with vacuum): 52 to 96 s each on 16 vCPUs (AMD EPYC), summing to 3.5 min.", "r²SCAN+rVV10 single point with band energies, 2 runs (12 atoms, bands at 1 k-point): 15 s (36 k-points) and 19 s (60 k-points) on 4 vCPUs (AMD EPYC).", "HSE06 single point with band energies (12 atoms, 36 k-points, bands at 3 k-points): 47 s on 16 vCPUs (AMD EPYC).", "HSE06 single point (12 atoms, 36 k-points): 2.4 min on 16 vCPUs (AMD EPYC).", "HSE06 single point with band energies (12 atoms, 36 k-points, bands at 4 k-points): 74 s on 16 vCPUs (AMD EPYC).", "HSE06 single point, 2 runs (24 atoms, 9 k-points, cell with vacuum): 84 to 98 s each on 16 vCPUs (AMD EPYC).", "Together these used 13 vCPU-hours.", "These runs were for 6 cuts of its faces together."]}}